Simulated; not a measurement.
{"material": "amorphous Si₈₀B₂₀ oxide", "nominal_atomic_percent": {"B": 6.9, "O": 65.52, "Si": 27.59}, "how_its_cells_were_made": "The learned potential PET-MAD-S 1.6 cooled 6 melts of about 100 atoms (starting temperature 4300 to 4500 K) at 120 K/ps, with its pressure corrected to DFT's, to 45% of their starting temperature, and then to 300 K in a few ps. VASP, in r²SCAN+rVV10 without spin, then relaxed each glass's atoms and volume at 0 K. Springs kept the hot anions from pairing. So fast a quench leaves more disorder than a real glass has, and the composition may really crystallise or unmix.", "cell": "Number 5 of 6. One cell's values scatter about the glass's.", "atoms_in_the_cell": {"B": 6, "O": 65, "Si": 28}, "structure": {"method": "A learned potential's quench, last relaxed in r²SCAN+rVV10 by our DFT code.", "cubic_cell_side_angstrom": 12.141, "positions_angstrom": {"B": [[10.34, 10.49, 9.7], [5.44, 4.11, 3.41], [11.84, 0.5, 1.91], [7.08, 9.67, 6.29], [9.87, 6.18, 2.03], [4.83, 8.91, 3.62]], "O": [[10.2, 10.9, 10.99], [5.44, 3.95, 7.06], [5.11, 7.63, 7.1], [2.48, 2.32, 1.8], [10.68, 5.07, 2.18], [11.48, 8.09, 5.09], [9.07, 3.51, 8.93], [6.13, 4.8, 2.44], [6.08, 3.69, 4.54], [4.61, 8.78, 2.28], [0.45, 11.66, 2.51], [3.08, 4.7, 0.81], [1.64, 1.8, 4.26], [5.85, 10.2, 6.56], [11.91, 9.11, 2.72], [8.15, 10.43, 6.54], [9.38, 1.65, 7.04], [0.26, 0.21, 10.82], [10.98, 2.37, 10.35], [5.9, 6.9, 9.58], [5.69, 4.3, 9.65], [1.31, 11.7, 5.75], [7.85, 5.7, 10.74], [0.59, 8.64, 7.45], [3.42, 3.23, 8.52], [0.39, 6.56, 3.29], [3.83, 11.81, 6.39], [7.24, 8.41, 5.8], [10.13, 8.68, 7.15], [10.49, 11.33, 6.63], [3.91, 5.73, 8.35], [8.92, 6.16, 1.04], [10.61, 3.97, 6.88], [2.69, 7.19, 1.55], [7.59, 3.92, 0.47], [5.63, 5.5, 11.98], [1.05, 4.22, 7.58], [5.11, 7.8, 4.4], [1.27, 2.23, 9.39], [11.51, 0.77, 8.37], [12.04, 1.8, 2.25], [1.91, 1.86, 6.85], [3.43, 8.93, 11.91], [11.57, 10.17, 9.21], [2.41, 6.64, 11.15], [10.06, 7.28, 2.84], [1.83, 10.79, 8.2], [1.43, 8.87, 10.06], [11.65, 1.4, 5.79], [3.71, 8.18, 9.33], [9.27, 10.47, 8.86], [3.09, 9.58, 6.14], [7.98, 3.81, 6.46], [6.55, 5.92, 5.7], [2.21, 9.76, 1.98], [4.13, 3.78, 3.18], [4.76, 10.16, 4.19], [11.59, 6.36, 7.1], [0.2, 10.24, 0.34], [0.89, 4.04, 3.01], [9.92, 4.38, 11.43], [11.31, 4.82, 9.26], [10.96, 0.22, 0.9], [0.7, 5.63, 0.84], [5.02, 3.07, 0.85]], "Si": [[1.11, 1.17, 5.63], [4.63, 4.27, 8.41], [9.21, 3.24, 7.32], [11.7, 4.87, 7.68], [6.26, 5.6, 10.47], [3.64, 3.44, 1.65], [1.24, 2.47, 2.85], [6.53, 4.33, 5.95], [11.48, 11.45, 11.81], [5.96, 7.41, 5.73], [3.27, 8.69, 1.38], [10.73, 0.75, 6.95], [10.3, 3.78, 9.99], [11.48, 7.77, 3.51], [9.54, 10.18, 7.28], [11.49, 7.92, 6.69], [6.08, 4.32, 0.88], [2.41, 10.99, 6.69], [4.47, 10.42, 5.77], [2.76, 8.16, 10.63], [0.14, 5.28, 2.33], [8.61, 5.06, 12.03], [0.84, 9.6, 8.74], [4.66, 7.14, 8.56], [2.23, 6.03, 0.52], [0.66, 10.16, 1.9], [12.09, 1.38, 9.74], [1.91, 2.92, 8.07]]}}, "density": {"method": "The volume that VASP's r²SCAN+rVV10 gave after the learned potential's quench.", "known_error": "It was 4% from the measured density (root mean square) in 45 oxide glasses and dense films.", "caution": "Some of these results are doubtful; see the notes after them.", "g_per_cm3": 1.75, "notes_on_the_results": {"caution": ["In this cell, 19% of the volume lies over 2.2 Å from any atom, where another cell of this glass has 4%. Such holes can put the density, the conductivity and the dielectric constants far under a dense film's."]}}, "thermal_conductivity": {"method": "Calculated by the harmonic theory of Allen and Feldman, in r²SCAN+rVV10 without spin, by our plane-wave PAW DFT code. That relaxed the cell's atoms again at its volume, to 0.003 eV/Å, and found its force constants by perturbation theory, at 500 eV and Γ. They were interpolated to 4×4×4 wavevectors, with the long-ranged forces of the Born charges. A mode's diffusivity sums its couplings to the others by the heat flux, and we gave that sum's delta function a Gaussian's standard deviation of 1.6 meV, which is four spacings of the lower half of the modes. The modes have Bose–Einstein statistics, and the structure is frozen at every temperature. Anharmonicity, the long free paths of sound waves, any electrons' heat and a film's interfaces are left out.", "known_error": "It usually reads low, and it failed its check on films. For about 55 bulk oxide glasses at room temperature, it gave a median 0.8 of the measured value, and 0.65 to 1.1 for eight in ten. About a quarter of those were measured as diffusivities, which we multiplied by our own heat capacities. For 19 oxide and nitride films the median was 0.8 too, but that range was 0.5 to 1.6, and it predicted the changes between one laboratory's films no better than assuming none. In–Zn and In–Ga–Zn oxides read 0.45 to 0.75, and no oxide of Hf or Zr could be checked. Other temperatures are nearly unchecked, and the cold values can be much lower still, as Si₃N₄'s was at 100 K.", "at_300_k_w_per_m_k": 0.672, "along_x_y_and_z_at_300_k_w_per_m_k": [0.626, 0.589, 0.802], "by_temperature_w_per_m_k": {"100 K": 0.347, "150 K": 0.471, "200 K": 0.558, "250 K": 0.623, "300 K": 0.672, "400 K": 0.742, "500 K": 0.786, "600 K": 0.816}}, "dielectric_response": {"method": "Perturbation theory in r²SCAN+rVV10 by our DFT code, on a shifted 2×2×2 mesh, with the ions' part from the harmonic modes at Γ. One soft mode can dominate that part in a cell.", "known_error": "These weren't themselves checked against measurements. In 356 oxide cells both constants were a median 2% above those of a method in VASP, whose static constant erred by about 25% against measured oxides. That one was 1.6 to 1.8 times too high for five of nine films with much La or Zr, and only 0.4 to 0.6 of the four highest measured constants, those of Nb₂O₅, SrTa₂O₆, LaLuO₃ and a bismuth borate.", "electronic_dielectric_constant": 1.88, "static_dielectric_constant": 3.01, "mean_born_charges_e": {"B": 2.11, "O": -1.52, "Si": 3.07}}, "run_times": ["r²SCAN+rVV10 relaxation, perturbation theory with a field and Allen–Feldman sums in our DFT code (99 atoms): 937 s on 16 vCPUs (AMD EPYC)."]}